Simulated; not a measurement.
{"material": "amorphous Si₀.₆Y₀.₄O₁.₈ on 3C-SiC", "family": "amorphous insulators on silicon, germanium and other cubic channels", "design": {"channel": "3C-SiC", "host": "Si", "guest": "Y", "share": 0.4, "nitrogen": 0}, "what": "one periodic stack of amorphous Si₀.₆Y₀.₄O₁.₈ and 3C-SiC(001), with two interfaces", "formula": "Y12C60O74Si88", "method": "A stack is periodic, with two abrupt interfaces on 3C-SiC(001), and has no native oxide, interlayer, hydrogen or fixed charge. Both of the channel's faces end in Si. The insulator has just enough extra anions to take the electrons of the faces' cut bonds. The insulator was melted and quenched between the faces by the learned potential PET-MAD, with every mass set to 25 u, under restraints that keep the channel whole, its back bonds free of anions, the anions apart and the film unpolarised. Then r²SCAN relaxed it for up to about eight steps at one k-point, with the channel's inner planes held, and lined up the two sides by the potentials at their atoms. The insulator's edges are medians over 6 cells of the glass alone, which PET-MAD quenched and r²SCAN relaxed. They are from PBE0 with 1/ε∞ of exact exchange, in one snapshot of PET-MAD's zero-point and 300 K vibrations. The channel's edges are HSE06's at r²SCAN's lattice, with the valence edge raised as spin–orbit coupling raises r²SCAN's. The code is our DFT code, but for the channel's lattice and spin–orbit shift and the glass's ε∞, which are VASP's.", "check_against_measurements": {"summary": "This method failed its check, against internal photoemission from one group on 12 channels and photoemission from seven groups on silicon. Between channels, a change in the insulator's conduction edge over the channel's valence edge was 0.68 eV off (root mean square), where 0.5 was allowed and predicting no change gives 0.70. A change of insulator was 0.69 eV off for electrons, against 0.64, and 0.87 for holes, against 0.92. Without silica, both were about twice as far off as predicting no change. Against internal photoemission, the conduction edges of insulators other than silica lay 0.5 eV too low on silicon, on average, and 0.5 eV too high on germanium. Barriers for holes were 0.7 eV too high on average, and Al₂O₃'s and HfO₂'s on silicon 0.9 to 2.3 eV too high. Nine of the alloy channels weren't compared, SiGe among them. The channel's gap, which the barrier for electrons subtracts, is unchecked, as are the density, the permittivity and the bonds.", "properties": {}}, "caveats": ["The potential feels no long-range field, and it sets where the ions near the interface end up, and so the interface's dipole. Melting eight pairs again in r²SCAN moved their mean barriers by up to 0.7 eV, and the standard errors leave that out.", "A stack has a gap if r²SCAN gives it over 0.3 eV at its one k-point. The others are averaged in, and the mean is unsound if they are the majority.", "By our own rule, a cell is partly crystallised if its cations' strongest Bragg peak is over half a perfect crystal's. Glassy ones have 0.15 to 0.4 of it, and some lie between.", "The hybrid's gaps of these glasses can miss those of real films by about 2 eV either way. Silica's is 9.9 eV against a measured 8.9 (Afanas'ev and Stesmans, 2000)."], "against_photoemission": "This very pair wasn't compared. In the check's SiO₂ on 3C-SiC, the insulator's conduction edge over the channel's valence edge is within 0.1 eV of one group's measured value, and the barrier for holes is 1.09 eV above what follows from that group's gap of the insulator. This design may miss by another amount.", "this_stack": {"electron_barrier_ev": 3.365, "hole_barrier_ev": 2.022, "r2scan_gap_at_one_k_point_ev": 2.346}, "mean_of_all_stacks": {"electron_barrier_ev": 3.147, "hole_barrier_ev": 2.241, "percent_with_a_gap": 100.0}, "partly_crystallised": false, "strongest_bragg_peak_of_the_cations": 0.247, "mean_atom_of_the_channel_faces": {"bonds_to_insulator_anions": 2.0, "bonds_to_insulator_cations": 0.0, "bonds_along_the_face": 0.0, "share_with_under_four_bonds": 0.0}, "largest_force_left_ev_angstrom": 0.064, "quench_ps": 13.8, "structure_from_learned_potential": {"lattice_angstrom": [[8.708, 4.354, 0.0], [-4.354, 8.708, 0.0], [0.0, 0.0, 30.174]], "sites_fractional": [["Si", 0.9638, 0.9785, 0.4335], ["Si", 0.3294, 0.11, 0.4403], ["Si", 0.2063, 0.4036, 0.4311], ["Si", 0.5021, 0.5016, 0.4316], ["Si", 0.3912, 0.7977, 0.4313], ["Si", 0.6779, 0.8945, 0.4301], ["Si", 0.6166, 0.2044, 0.4313], ["Si", 0.9076, 0.3014, 0.4328], ["Si", 0.7979, 0.6005, 0.4324], ["Si", 0.0953, 0.7001, 0.432], ["C", 0.2554, 0.2469, 0.4], ["C", 0.3457, 0.9557, 0.3998], ["C", 0.4475, 0.6497, 0.3963], ["C", 0.5557, 0.3518, 0.3968], ["C", 0.6478, 0.0509, 0.3953], ["C", 0.7441, 0.7472, 0.3962], ["C", 0.8525, 0.4492, 0.3976], ["C", 0.9524, 0.145, 0.3998], ["C", 0.0414, 0.847, 0.3961], ["C", 0.1494, 0.5504, 0.3967], ["Si", 0.1034, 0.1962, 0.3626], ["Si", 0.1961, 0.903, 0.3621], ["Si", 0.299, 0.6, 0.3603], ["Si", 0.4028, 0.2994, 0.3613], ["Si", 0.4963, 0.0015, 0.3607], ["Si", 0.597, 0.6984, 0.36], ["Si", 0.7026, 0.4011, 0.3604], ["Si", 0.8002, 0.0991, 0.3605], ["Si", 0.895, 0.7975, 0.3599], ["Si", 0.0005, 0.5, 0.3605], ["C", 0.15, 0.05, 0.3247], ["C", 0.45, 0.15, 0.3247], ["C", 0.35, 0.45, 0.3247], ["C", 0.65, 0.55, 0.3247], ["C", 0.55, 0.85, 0.3247], ["C", 0.85, 0.95, 0.3247], ["C", 0.75, 0.25, 0.3247], ["C", 0.05, 0.35, 0.3247], ["C", 0.95, 0.65, 0.3247], ["C", 0.25, 0.75, 0.3247], ["Si", 0.0, 0.0, 0.2886], ["Si", 0.3, 0.1, 0.2886], ["Si", 0.2, 0.4, 0.2886], ["Si", 0.5, 0.5, 0.2886], ["Si", 0.4, 0.8, 0.2886], ["Si", 0.7, 0.9, 0.2886], ["Si", 0.6, 0.2, 0.2886], ["Si", 0.9, 0.3, 0.2886], ["Si", 0.8, 0.6, 0.2886], ["Si", 0.1, 0.7, 0.2886], ["C", 0.25, 0.25, 0.2525], ["C", 0.35, 0.95, 0.2525], ["C", 0.45, 0.65, 0.2525], ["C", 0.55, 0.35, 0.2525], ["C", 0.65, 0.05, 0.2525], ["C", 0.75, 0.75, 0.2525], ["C", 0.85, 0.45, 0.2525], ["C", 0.95, 0.15, 0.2525], ["C", 0.05, 0.85, 0.2525], ["C", 0.15, 0.55, 0.2525], ["Si", 0.1, 0.2, 0.2165], ["Si", 0.2, 0.9, 0.2165], ["Si", 0.3, 0.6, 0.2165], ["Si", 0.4, 0.3, 0.2165], ["Si", 0.5, 1.0, 0.2165], ["Si", 0.6, 0.7, 0.2165], ["Si", 0.7, 0.4, 0.2165], ["Si", 0.8, 0.1, 0.2165], ["Si", 0.9, 0.8, 0.2165], ["Si", 1.0, 0.5, 0.2165], ["C", 0.15, 0.05, 0.1804], ["C", 0.45, 0.15, 0.1804], ["C", 0.35, 0.45, 0.1804], ["C", 0.65, 0.55, 0.1804], ["C", 0.55, 0.85, 0.1804], ["C", 0.85, 0.95, 0.1804], ["C", 0.75, 0.25, 0.1804], ["C", 0.05, 0.35, 0.1804], ["C", 0.95, 0.65, 0.1804], ["C", 0.25, 0.75, 0.1804], ["Si", 0.0, 0.0, 0.1443], ["Si", 0.3, 0.1, 0.1443], ["Si", 0.2, 0.4, 0.1443], ["Si", 0.5, 0.5, 0.1443], ["Si", 0.4, 0.8, 0.1443], ["Si", 0.7, 0.9, 0.1443], ["Si", 0.6, 0.2, 0.1443], ["Si", 0.9, 0.3, 0.1443], ["Si", 0.8, 0.6, 0.1443], ["Si", 0.1, 0.7, 0.1443], ["C", 0.25, 0.25, 0.1082], ["C", 0.35, 0.95, 0.1082], ["C", 0.45, 0.65, 0.1082], ["C", 0.55, 0.35, 0.1082], ["C", 0.65, 0.05, 0.1082], ["C", 0.75, 0.75, 0.1082], ["C", 0.85, 0.45, 0.1082], ["C", 0.95, 0.15, 0.1082], ["C", 0.05, 0.85, 0.1082], ["C", 0.15, 0.55, 0.1082], ["Si", 0.0995, 0.2005, 0.0737], ["Si", 0.1997, 0.9023, 0.0725], ["Si", 0.3027, 0.6052, 0.0711], ["Si", 0.3988, 0.3052, 0.0737], ["Si", 0.4995, 0.0027, 0.0728], ["Si", 0.5999, 0.7022, 0.0689], ["Si", 0.7006, 0.4013, 0.0721], ["Si", 0.8014, 0.0962, 0.074], ["Si", 0.8964, 0.7967, 0.0707], ["Si", 0.9983, 0.5001, 0.0718], ["C", 0.1474, 0.0535, 0.0377], ["C", 0.4466, 0.1576, 0.0391], ["C", 0.3517, 0.454, 0.0349], ["C", 0.6501, 0.5495, 0.0306], ["C", 0.5506, 0.8586, 0.0332], ["C", 0.849, 0.9497, 0.0366], ["C", 0.7529, 0.2456, 0.0397], ["C", 0.0515, 0.3484, 0.0374], ["C", 0.945, 0.6455, 0.0322], ["C", 0.2536, 0.7566, 0.0339], ["Si", 0.0013, 0.9939, 0.0021], ["Si", 0.2924, 0.1219, 0.0042], ["Si", 0.1966, 0.4066, 0.0018], ["Si", 0.5018, 0.4783, 0.997], ["Si", 0.392, 0.8427, 0.9979], ["Si", 0.7, 0.9258, 0.9972], ["Si", 0.6009, 0.2, 0.0065], ["Si", 0.9059, 0.2785, 0.0043], ["Si", 0.8081, 0.5667, 0.9915], ["Si", 0.1005, 0.7016, 0.0006], ["O", 0.6946, 0.6953, 0.5531], ["Si", 0.0888, 0.3986, 0.6674], ["Si", 0.482, 0.2625, 0.8484], ["O", 0.744, 0.5517, 0.6227], ["Y", 0.6094, 0.5636, 0.7796], ["O", 0.5366, 0.8459, 0.4568], ["O", 0.2878, 0.6478, 0.889], ["O", 0.9103, 0.1191, 0.6113], ["O", 0.4608, 0.812, 0.5747], ["Y", 0.277, 0.4653, 0.8162], ["O", 0.445, 0.8818, 0.6747], ["O", 0.8387, 0.3491, 0.8743], ["O", 0.4962, 0.4233, 0.6106], ["O", 0.7945, 0.6184, 0.8315], ["O", 0.1193, 0.0086, 0.667], ["Y", 0.1561, 0.8739, 0.729], ["O", 0.4233, 0.2129, 0.7196], ["Si", 0.1028, 0.757, 0.5736], ["O", 0.0573, 0.3573, 0.4591], ["O", 0.208, 0.7558, 0.6156], ["O", 0.5649, 0.6761, 0.8809], ["Si", 0.8184, 0.6081, 0.5765], ["O", 0.8136, 0.9448, 0.4566], ["Si", 0.47, 0.0921, 0.7536], ["O", 0.2421, 0.3855, 0.6882], ["O", 0.7719, 0.6086, 0.941], ["O", 0.7572, 0.8583, 0.9537], ["O", 0.8596, 0.0493, 0.6943], ["O", 0.1657, 0.6336, 0.5431], ["Si", 0.4334, 0.7288, 0.6974], ["O", 0.3171, 0.2757, 0.8582], ["Y", 0.6626, 0.4299, 0.9023], ["O", 0.6755, 0.9688, 0.5403], ["O", 0.9534, 0.1389, 0.9766], ["O", 0.551, 0.7294, 0.7364], ["O", 0.4351, 0.7777, 0.9513], ["Si", 0.978, 0.0988, 0.6587], ["O", 0.9432, 0.7248, 0.5848], ["O", 0.4624, 0.5276, 0.9457], ["O", 0.3376, 0.9901, 0.7598], ["O", 0.1504, 0.5529, 0.9758], ["Si", 0.903, 0.5929, 0.7269], ["Si", 0.3228, 0.3392, 0.7318], ["O", 0.9946, 0.6557, 0.7696], ["Si", 0.4361, 0.6635, 0.9137], ["O", 0.1405, 0.9233, 0.5561], ["Si", 0.1195, 0.0418, 0.5168], ["Y", 0.7749, 0.2453, 0.7209], ["O", 0.0455, 0.9941, 0.7834], ["O", 0.3528, 0.4532, 0.4563], ["O", 0.5765, 0.2274, 0.8889], ["O", 0.2446, 0.7483, 0.4561], ["Y", 0.2373, 0.091, 0.8206], ["O", 0.3321, 0.394, 0.5501], ["Si", 0.6297, 0.8434, 0.5715], ["Si", 0.9341, 0.3037, 0.8358], ["O", 0.2509, 0.6868, 0.8068], ["Y", 0.0926, 0.4024, 0.5464], ["O", 0.8582, 0.2075, 0.795], ["Si", 0.9298, 0.0558, 0.8159], ["Si", 0.9559, 0.6064, 0.8196], ["O", 0.2204, 0.292, 0.772], ["Y", 0.6924, 0.8869, 0.6895], ["O", 0.947, 0.6507, 0.457], ["O", 0.7998, 0.4779, 0.7499], ["O", 0.2774, 0.705, 0.7108], ["O", 0.4811, 0.1591, 0.459], ["O", 0.0296, 0.1728, 0.5311], ["O", 0.9965, 0.26, 0.6808], ["O", 0.2251, 0.9086, 0.8617], ["O", 0.1074, 0.425, 0.6161], ["O", 0.4804, 0.1535, 0.8059], ["Y", 0.3596, 0.6051, 0.5863], ["O", 0.0493, 0.9543, 0.4778], ["O", 0.6484, 0.3804, 0.6829], ["O", 0.5955, 0.2645, 0.5512], ["O", 0.0077, 0.5186, 0.6937], ["O", 0.412, 0.4626, 0.7553], ["O", 0.6405, 0.0705, 0.9769], ["O", 0.8336, 0.9547, 0.8421], ["O", 0.2467, 0.2626, 0.9763], ["Y", 0.7819, 0.1507, 0.5529], ["O", 0.6238, 0.0588, 0.738], ["O", 0.8566, 0.4084, 0.975], ["O", 0.38, 0.1621, 0.5962], ["O", 0.8817, 0.4791, 0.55], ["O", 0.2567, 0.0928, 0.4889], ["O", 0.6495, 0.5503, 0.457], ["O", 0.4976, 0.6171, 0.6601], ["O", 0.0217, 0.4444, 0.822], ["O", 0.3371, 0.9881, 0.9762], ["Si", 0.2025, 0.7505, 0.8531], ["O", 0.053, 0.8497, 0.9756], ["O", 0.5248, 0.424, 0.8348], ["Y", 0.3252, 0.9602, 0.6171], ["Y", 0.7741, 0.7839, 0.8883], ["O", 0.6826, 0.8775, 0.6209], ["O", 0.8346, 0.7264, 0.7072], ["O", 0.0347, 0.7006, 0.8575], ["Si", 0.4502, 0.2962, 0.574], ["Si", 0.6066, 0.4887, 0.6458], ["O", 0.0285, 0.1667, 0.848], ["O", 0.7627, 0.2486, 0.4598], ["O", 0.5675, 0.3346, 0.9765]]}, "structure_after_r2scan": {"lattice_angstrom": [[8.708, 4.354, 0.0], [-4.354, 8.708, 0.0], [0.0, 0.0, 30.174]], "sites_fractional": [["Si", 0.9668, 0.9793, 0.4333], ["Si", 0.3314, 0.1074, 0.4396], ["Si", 0.2057, 0.4018, 0.4311], ["Si", 0.5019, 0.5006, 0.4314], ["Si", 0.3919, 0.7975, 0.4308], ["Si", 0.6793, 0.8947, 0.4299], ["Si", 0.617, 0.2044, 0.4305], ["Si", 0.9074, 0.3007, 0.4326], ["Si", 0.7981, 0.6001, 0.4319], ["Si", 0.0955, 0.6998, 0.4316], ["C", 0.2557, 0.2456, 0.4], ["C", 0.3467, 0.9549, 0.3991], ["C", 0.4474, 0.6488, 0.3962], ["C", 0.5551, 0.3519, 0.3963], ["C", 0.6479, 0.0505, 0.395], ["C", 0.7444, 0.747, 0.3959], ["C", 0.853, 0.4492, 0.3972], ["C", 0.9532, 0.1448, 0.3994], ["C", 0.043, 0.8473, 0.3959], ["C", 0.1495, 0.5494, 0.3966], ["Si", 0.1036, 0.1962, 0.3627], ["Si", 0.1967, 0.9027, 0.362], ["Si", 0.2989, 0.5996, 0.3605], ["Si", 0.4026, 0.2992, 0.3615], ["Si", 0.4969, 0.0015, 0.3607], ["Si", 0.5972, 0.6982, 0.3603], ["Si", 0.7026, 0.4012, 0.3606], ["Si", 0.8006, 0.0987, 0.3608], ["Si", 0.8957, 0.7978, 0.3601], ["Si", 0.0005, 0.4999, 0.3607], ["C", 0.15, 0.05, 0.3247], ["C", 0.45, 0.15, 0.3247], ["C", 0.35, 0.45, 0.3247], ["C", 0.65, 0.55, 0.3247], ["C", 0.55, 0.85, 0.3247], ["C", 0.85, 0.95, 0.3247], ["C", 0.75, 0.25, 0.3247], ["C", 0.05, 0.35, 0.3247], ["C", 0.95, 0.65, 0.3247], ["C", 0.25, 0.75, 0.3247], ["Si", 0.0, 0.0, 0.2886], ["Si", 0.3, 0.1, 0.2886], ["Si", 0.2, 0.4, 0.2886], ["Si", 0.5, 0.5, 0.2886], ["Si", 0.4, 0.8, 0.2886], ["Si", 0.7, 0.9, 0.2886], ["Si", 0.6, 0.2, 0.2886], ["Si", 0.9, 0.3, 0.2886], ["Si", 0.8, 0.6, 0.2886], ["Si", 0.1, 0.7, 0.2886], ["C", 0.25, 0.25, 0.2525], ["C", 0.35, 0.95, 0.2525], ["C", 0.45, 0.65, 0.2525], ["C", 0.55, 0.35, 0.2525], ["C", 0.65, 0.05, 0.2525], ["C", 0.75, 0.75, 0.2525], ["C", 0.85, 0.45, 0.2525], ["C", 0.95, 0.15, 0.2525], ["C", 0.05, 0.85, 0.2525], ["C", 0.15, 0.55, 0.2525], ["Si", 0.1, 0.2, 0.2165], ["Si", 0.2, 0.9, 0.2165], ["Si", 0.3, 0.6, 0.2165], ["Si", 0.4, 0.3, 0.2165], ["Si", 0.5, 1.0, 0.2165], ["Si", 0.6, 0.7, 0.2165], ["Si", 0.7, 0.4, 0.2165], ["Si", 0.8, 0.1, 0.2165], ["Si", 0.9, 0.8, 0.2165], ["Si", 1.0, 0.5, 0.2165], ["C", 0.15, 0.05, 0.1804], ["C", 0.45, 0.15, 0.1804], ["C", 0.35, 0.45, 0.1804], ["C", 0.65, 0.55, 0.1804], ["C", 0.55, 0.85, 0.1804], ["C", 0.85, 0.95, 0.1804], ["C", 0.75, 0.25, 0.1804], ["C", 0.05, 0.35, 0.1804], ["C", 0.95, 0.65, 0.1804], ["C", 0.25, 0.75, 0.1804], ["Si", 0.0, 0.0, 0.1443], ["Si", 0.3, 0.1, 0.1443], ["Si", 0.2, 0.4, 0.1443], ["Si", 0.5, 0.5, 0.1443], ["Si", 0.4, 0.8, 0.1443], ["Si", 0.7, 0.9, 0.1443], ["Si", 0.6, 0.2, 0.1443], ["Si", 0.9, 0.3, 0.1443], ["Si", 0.8, 0.6, 0.1443], ["Si", 0.1, 0.7, 0.1443], ["C", 0.25, 0.25, 0.1082], ["C", 0.35, 0.95, 0.1082], ["C", 0.45, 0.65, 0.1082], ["C", 0.55, 0.35, 0.1082], ["C", 0.65, 0.05, 0.1082], ["C", 0.75, 0.75, 0.1082], ["C", 0.85, 0.45, 0.1082], ["C", 0.95, 0.15, 0.1082], ["C", 0.05, 0.85, 0.1082], ["C", 0.15, 0.55, 0.1082], ["Si", 0.0998, 0.2, 0.0735], ["Si", 0.2, 0.9021, 0.0723], ["Si", 0.303, 0.6051, 0.0709], ["Si", 0.3992, 0.305, 0.0734], ["Si", 0.4991, 0.0015, 0.0726], ["Si", 0.6002, 0.7017, 0.069], ["Si", 0.7015, 0.4005, 0.0722], ["Si", 0.8015, 0.0955, 0.0741], ["Si", 0.8972, 0.7967, 0.0709], ["Si", 0.9991, 0.4993, 0.0719], ["C", 0.1477, 0.0531, 0.0374], ["C", 0.4463, 0.1566, 0.0393], ["C", 0.3534, 0.4547, 0.0342], ["C", 0.653, 0.5494, 0.0309], ["C", 0.5492, 0.8563, 0.033], ["C", 0.849, 0.9488, 0.0367], ["C", 0.7535, 0.2446, 0.0401], ["C", 0.0519, 0.3481, 0.0372], ["C", 0.9474, 0.645, 0.0328], ["C", 0.2533, 0.7566, 0.0339], ["Si", 0.001, 0.9935, 0.0022], ["Si", 0.2935, 0.1208, 0.0038], ["Si", 0.1977, 0.4059, 0.0016], ["Si", 0.5068, 0.4781, 0.997], ["Si", 0.3909, 0.8404, 0.9974], ["Si", 0.6986, 0.9239, 0.9979], ["Si", 0.6013, 0.1977, 0.0074], ["Si", 0.9059, 0.2768, 0.0047], ["Si", 0.8131, 0.5685, 0.9929], ["Si", 0.1013, 0.7012, 0.0006], ["O", 0.7196, 0.6697, 0.5613], ["Si", 0.1278, 0.3816, 0.6722], ["Si", 0.516, 0.2544, 0.853], ["O", 0.7867, 0.5254, 0.6276], ["Y", 0.645, 0.5536, 0.7857], ["O", 0.537, 0.8453, 0.4558], ["O", 0.315, 0.6288, 0.8845], ["O", 0.9694, 0.076, 0.6197], ["O", 0.489, 0.7868, 0.5824], ["Y", 0.3095, 0.459, 0.8203], ["O", 0.4989, 0.8617, 0.6776], ["O", 0.873, 0.3459, 0.8782], ["O", 0.5301, 0.4044, 0.6156], ["O", 0.8227, 0.6116, 0.8348], ["O", 0.1672, 0.9833, 0.6794], ["Y", 0.2001, 0.8383, 0.7416], ["O", 0.4581, 0.1983, 0.7253], ["Si", 0.1318, 0.7383, 0.5746], ["O", 0.0582, 0.3526, 0.4589], ["O", 0.2338, 0.7424, 0.6173], ["O", 0.5821, 0.6898, 0.8805], ["Si", 0.8524, 0.5876, 0.5809], ["O", 0.8164, 0.9448, 0.455], ["Si", 0.5086, 0.0776, 0.7588], ["O", 0.2816, 0.3731, 0.6928], ["O", 0.7919, 0.6103, 0.9416], ["O", 0.7501, 0.8545, 0.9541], ["O", 0.9024, 0.0319, 0.7024], ["O", 0.1961, 0.6086, 0.5469], ["Si", 0.4823, 0.7109, 0.7013], ["O", 0.351, 0.2689, 0.862], ["Y", 0.6952, 0.4148, 0.9087], ["O", 0.6935, 0.9291, 0.5356], ["O", 0.9527, 0.138, 0.9767], ["O", 0.5931, 0.7169, 0.7419], ["O", 0.4203, 0.7712, 0.9503], ["Si", 0.0288, 0.0729, 0.6684], ["O", 0.9719, 0.7093, 0.5872], ["O", 0.488, 0.5293, 0.9447], ["O", 0.3793, 0.973, 0.7664], ["O", 0.1507, 0.5523, 0.9757], ["Si", 0.9321, 0.58, 0.7282], ["Si", 0.3593, 0.3262, 0.737], ["O", 0.0167, 0.6507, 0.7716], ["Si", 0.4553, 0.6625, 0.9129], ["O", 0.1616, 0.8978, 0.5531], ["Si", 0.1331, 0.0252, 0.5179], ["Y", 0.8156, 0.2294, 0.7259], ["O", 0.0833, 0.9859, 0.7895], ["O", 0.3524, 0.452, 0.4562], ["O", 0.6105, 0.2145, 0.893], ["O", 0.2451, 0.7483, 0.4554], ["Y", 0.2735, 0.0843, 0.8249], ["O", 0.3672, 0.3663, 0.5559], ["Si", 0.6525, 0.8212, 0.5734], ["Si", 0.969, 0.298, 0.8403], ["O", 0.2688, 0.6882, 0.8045], ["Y", 0.1201, 0.3762, 0.5509], ["O", 0.8946, 0.201, 0.7997], ["Si", 0.9663, 0.0498, 0.8209], ["Si", 0.9832, 0.6, 0.8222], ["O", 0.2535, 0.2828, 0.7768], ["Y", 0.7339, 0.8777, 0.6901], ["O", 0.9471, 0.6503, 0.4563], ["O", 0.8285, 0.4688, 0.7525], ["O", 0.3239, 0.689, 0.7114], ["O", 0.4817, 0.1601, 0.4582], ["O", 0.0494, 0.1535, 0.5375], ["O", 0.0412, 0.24, 0.6859], ["O", 0.2595, 0.8982, 0.8648], ["O", 0.1458, 0.4117, 0.6209], ["O", 0.517, 0.1461, 0.8103], ["Y", 0.3821, 0.5782, 0.5923], ["O", 0.0486, 0.9545, 0.4785], ["O", 0.6891, 0.3495, 0.6847], ["O", 0.6302, 0.2214, 0.5641], ["O", 0.0438, 0.4986, 0.6994], ["O", 0.4472, 0.4503, 0.7607], ["O", 0.6418, 0.0693, 0.9778], ["O", 0.8661, 0.9507, 0.8462], ["O", 0.2473, 0.2618, 0.9763], ["Y", 0.8035, 0.0858, 0.5691], ["O", 0.6616, 0.0438, 0.7421], ["O", 0.8537, 0.4059, 0.9753], ["O", 0.404, 0.1422, 0.6058], ["O", 0.9175, 0.4644, 0.5529], ["O", 0.2645, 0.0807, 0.4885], ["O", 0.6493, 0.55, 0.4564], ["O", 0.5474, 0.5959, 0.6661], ["O", 0.053, 0.4398, 0.8246], ["O", 0.3392, 0.9874, 0.976], ["Si", 0.2282, 0.744, 0.8531], ["O", 0.0514, 0.8487, 0.9756], ["O", 0.5586, 0.4166, 0.8409], ["Y", 0.3554, 0.9383, 0.626], ["Y", 0.79, 0.7832, 0.8901], ["O", 0.7195, 0.8986, 0.6175], ["O", 0.8683, 0.7091, 0.7044], ["O", 0.0633, 0.6955, 0.8589], ["Si", 0.4821, 0.2696, 0.5821], ["Si", 0.6469, 0.4646, 0.6497], ["O", 0.0637, 0.1619, 0.8531], ["O", 0.7612, 0.2511, 0.4573], ["O", 0.5671, 0.3312, 0.9773]]}, "definitions": "The barrier for holes is the channel's valence edge less the insulator's, and that for electrons is the insulator's conduction edge less the channel's. By our own rule, the glass's valence edge passes over one filled level for every 20 anions, which in oxides usually puts it 0.2 to 0.7 eV under the highest, and with nitrogen can put it further. Its conduction edge passes over up to as many empty levels that are spread over fewer than ten atoms.", "run_times": ["r²SCAN and HSE06 on the channel's crystal in our DFT code (8 atoms): 9 s on 16 vCPUs (AMD EPYC).", "melt, quench and vibrations of the glass with PET-MAD, 6 runs (112 atoms): 1,840 to 2,457 s each on 4 vCPUs (AMD EPYC).", "r²SCAN relaxation of the glass in our DFT code, 6 runs (112 atoms): 93 to 392 s each on 16 vCPUs (AMD EPYC, Intel Xeon).", "levels of the glass in our DFT code, once with HSE06 and twice with dielectric-dependent PBE0, 6 runs (112 atoms): 180 to 493 s each on 16 vCPUs (AMD EPYC, Intel Xeon).", "melt and quench of the insulator on the channel with PET-MAD, 10 runs (234 atoms): 1,128 to 1,567 s each on 16 vCPUs (AMD EPYC).", "r²SCAN relaxation of the stack in our DFT code, 10 runs (234 atoms): 71 to 448 s each on 16 vCPUs (AMD EPYC, Intel Xeon)."]}